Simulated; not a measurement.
{"formula": "Sc2MnAl", "space_group": "P4/mmm", "property": "electric field gradients and quadrupole couplings", "method": {"name": "r²SCAN", "program": "dft", "known_error": "In our tests on 74 crystals, none a known magnet or with a U, 83 quadrupole couplings lay typically 10% from the measured ones, but small ones can be far off, and in four salts with nearly degenerate d orbitals Fe's Mössbauer splittings were mostly 1.6 to 3 times too large."}, "notes": ["The gradients are for atoms at rest. Vzz is the tensor's principal value of largest size. A coupling is the size of eQVzz/h, for the isotope's tabulated quadrupole moment Q (Stone, IAEA, INDC(NDS)-0833, 2021).", "The gradients are those of the magnetic state, whose order, uneven filling of the orbitals or slight distortion can give a site a gradient or an asymmetry that the structure's symmetry forbids. Where it makes a site's atoms differ, the largest is given. An NQR line leaves out the hyperfine field of that order, which would split it.", "The remaining notes are on the crystal's structure and ground state.", "r²SCAN can give a metal moments that are too large, or that the real one lacks, and can choose the wrong order."], "caution": "Some of these results are doubtful; see the notes after them.", "values": {"sites": {"Sc": {"Vzz_1e21_V_per_m2": -0.35, "asymmetry": 0.0, "isotope": "45Sc", "quadrupole_coupling_size_MHz": 1.84, "highest_NQR_line_MHz": 0.394}, "Mn": {"Vzz_1e21_V_per_m2": 1.47, "asymmetry": 0.0, "isotope": "55Mn", "quadrupole_coupling_size_MHz": 11.7, "highest_NQR_line_MHz": 3.52}, "Al": {"Vzz_1e21_V_per_m2": -0.54, "asymmetry": 0.0, "Vzz_axis": "along c", "isotope": "27Al", "quadrupole_coupling_size_MHz": 1.91, "highest_NQR_line_MHz": 0.572}}}, "structure": {"cell": {"a": 3.403, "c": 6.692}, "sites": [["Sc", "2g", 0, 0, 0.2442], ["Mn", "1c", 0.5, 0.5, 0], ["Al", "1d", 0.5, 0.5, 0.5]], "relaxed_in": "r²SCAN", "starting_structure": "a calculated one from the Alexandria database"}, "ground_state": {"method": "r²SCAN", "program": "dft", "energy_above_hull_meV_per_atom": 37, "magnetic_order": "ferromagnetic", "kind_of_order_is_decided_in_this_method": false}, "notes_on_the_results": {"notes": ["By Löwdin's projections, Al's p orbital along the axis of Vzz holds 1.00 electrons, and the two across it 0.85 each on average. These counts move charge from anions to cations, so they compare only between sites with like neighbours, and to about 0.03 electron. In our tests an imbalance of under 0.2 electron followed the gradient poorly.", "At Sc and Mn, a coarser mesh of k-points may change the gradient by up to a quarter, or by 0.04 × 10²¹ V/m² where it is small.", "The remaining notes are on the crystal's structure and ground state.", "The magnetic order is undecided, since the lowest states are too close to rank with confidence."]}, "run_times": {"this_property": ["r²SCAN single point with electric field gradients, 2 runs (4 atoms, spin-polarised): 33 s (5,202 k-points) and 64 s (12,696 k-points) on 16 vCPUs (Intel Xeon).", "r²SCAN single point (4 atoms, 2,700 k-points, spin-polarised): 78 s on 4 vCPUs (Intel Xeon).", "Together these used 31 vCPU-minutes."]}}